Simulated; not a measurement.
{"formula": "Ba3LaTa3O12", "space_group": "R3m", "property": "Raman spectrum", "method": {"name": "harmonic modes at Γ, from force constants, Born charges and Raman tensors by perturbation theory in r²SCAN, with Placzek's formula for a powder's areas at 532 nm and 300 K, off resonance", "program": "The DFT code, with our own scripts for the modes, their symmetries and their areas", "known_error": "In our tests on 40 insulators, half of 110 measured Raman lines were met within 1.4%, and nine in ten within 7%; none of those crystals had an imaginary mode at Γ."}, "notes": ["Strongest means of largest area. Widths aren't calculated, and a narrow line may stand taller.", "A mode whose frequency is imaginary or zero has no Raman strength.", "Only a few kinds of bond are examined in naming a mode's motion, so it may also stretch others.", "Polar modes are given at their transverse frequencies, with only the Raman area that is scattered within about 15 cm⁻¹ of those. Their longitudinal and oblique waves scatter at other frequencies, and are left out of the lines, the total and the shares.", "A negative frequency is an imaginary one.", "Stability away from Γ wasn't calculated.", "The values leave out spin–orbit coupling.", "The remaining notes are on the crystal's structure and ground state.", "In a wide-gap oxide of Ti, V, Nb, Ta, Mo or W, the gap in r²SCAN is typically 0 to 15% below the measured edge of absorption, by our tests."], "caution": "Some of these results are doubtful; see the notes after them.", "structure": {"cell": {"a": 5.751, "c": 27.678}, "sites": [["Ba", "3a", 0, 0, 0], ["Ba", "3a", 0, 0, 0.1546], ["Ba", "3a", 0, 0, 0.5776], ["La", "3a", 0, 0, 0.722], ["Ta", "3a", 0, 0, 0.2901], ["Ta", "3a", 0, 0, 0.4434], ["Ta", "3a", 0, 0, 0.8664], ["O", "9b", 0.1662, 0.8338, 0.3241], ["O", "9b", 0.1656, 0.8344, 0.9091], ["O", "9b", 0.1685, 0.8315, 0.078], ["O", "9b", 0.1689, 0.8311, 0.4934]], "relaxed_in": "r²SCAN", "starting_structure": "a calculated one from the Materials Project"}, "values": {"lines_allowed_by_symmetry": 32, "strongest_line_cm-1": null, "strongest_line_percent_of_area": null, "strongest_line_efficiency_1e-9_per_cm_per_sr": null, "total_efficiency_1e-9_per_cm_per_sr": null, "lines": [{"frequency_cm-1": -70, "symmetry": "E", "area_percent_of_strongest": null, "kinetic_energy_and_motion": "La 62%, O 29%"}, {"frequency_cm-1": 99, "symmetry": "E", "area_percent_of_strongest": null, "kinetic_energy_and_motion": "Ba 49%, Ta 34%"}, {"frequency_cm-1": 104, "symmetry": "A1", "area_percent_of_strongest": null, "kinetic_energy_and_motion": "La 45%, Ba 40%"}, {"frequency_cm-1": 106, "symmetry": "E", "area_percent_of_strongest": null, "kinetic_energy_and_motion": "Ba 53%, O 31%, Ta 16%"}, {"frequency_cm-1": 119, "symmetry": "A1", "area_percent_of_strongest": null, "kinetic_energy_and_motion": "Ba 75%, Ta 22%"}, {"frequency_cm-1": 119, "symmetry": "A1", "area_percent_of_strongest": null, "kinetic_energy_and_motion": "Ba 92%"}, {"frequency_cm-1": 126, "symmetry": "A1", "area_percent_of_strongest": null, "kinetic_energy_and_motion": "Ba 44%, La 25%, Ta 15%"}, {"frequency_cm-1": 134, "symmetry": "E", "area_percent_of_strongest": null, "kinetic_energy_and_motion": "O 46%, Ba 42%"}, {"frequency_cm-1": 144, "symmetry": "E", "area_percent_of_strongest": null, "kinetic_energy_and_motion": "Ba 68%, Ta 16%"}, {"frequency_cm-1": 147, "symmetry": "E", "area_percent_of_strongest": null, "kinetic_energy_and_motion": "Ba 43%, O 29%, Ta 27%"}, {"frequency_cm-1": 174, "symmetry": "A1", "area_percent_of_strongest": null, "kinetic_energy_and_motion": "Ta 72%"}, {"frequency_cm-1": 175, "symmetry": "E", "area_percent_of_strongest": null, "kinetic_energy_and_motion": "O 55%, Ta 35%"}, {"frequency_cm-1": 193, "symmetry": "E", "area_percent_of_strongest": null, "kinetic_energy_and_motion": "O 60%, Ta 34%"}, {"frequency_cm-1": 210, "symmetry": "A1", "area_percent_of_strongest": null, "kinetic_energy_and_motion": "Ta 93%"}, {"frequency_cm-1": 244, "symmetry": "E", "area_percent_of_strongest": null, "kinetic_energy_and_motion": "O 54%, Ta 43%"}, {"frequency_cm-1": 273, "symmetry": "E", "area_percent_of_strongest": null, "kinetic_energy_and_motion": "O 83%, Ta 16%"}, {"frequency_cm-1": 277, "symmetry": "A1", "area_percent_of_strongest": null, "kinetic_energy_and_motion": "O 74%, Ta 20%"}, {"frequency_cm-1": 301, "symmetry": "E", "area_percent_of_strongest": null, "kinetic_energy_and_motion": "O 96%"}, {"frequency_cm-1": 305, "symmetry": "E", "area_percent_of_strongest": null, "kinetic_energy_and_motion": "O 93%"}, {"frequency_cm-1": 389, "symmetry": "E", "area_percent_of_strongest": null, "kinetic_energy_and_motion": "O 99%"}, {"frequency_cm-1": 420, "symmetry": "E", "area_percent_of_strongest": null, "kinetic_energy_and_motion": "O 100%"}, {"frequency_cm-1": 421, "symmetry": "A1", "area_percent_of_strongest": null, "kinetic_energy_and_motion": "O 98%"}, {"frequency_cm-1": 429, "symmetry": "A1", "area_percent_of_strongest": null, "kinetic_energy_and_motion": "O 96%"}, {"frequency_cm-1": 447, "symmetry": "A1", "area_percent_of_strongest": null, "kinetic_energy_and_motion": "O 95%"}, {"frequency_cm-1": 514, "symmetry": "E", "area_percent_of_strongest": null, "kinetic_energy_and_motion": "O 100%; stretches Ta–O"}, {"frequency_cm-1": 555, "symmetry": "E", "area_percent_of_strongest": null, "kinetic_energy_and_motion": "O 99%; stretches Ta–O"}, {"frequency_cm-1": 557, "symmetry": "A1", "area_percent_of_strongest": null, "kinetic_energy_and_motion": "O 97%; stretches Ta–O"}, {"frequency_cm-1": 568, "symmetry": "E", "area_percent_of_strongest": null, "kinetic_energy_and_motion": "O 95%; stretches Ta–O"}, {"frequency_cm-1": 671, "symmetry": "E", "area_percent_of_strongest": null, "kinetic_energy_and_motion": "O 93%; stretches Ta–O"}, {"frequency_cm-1": 775, "symmetry": "A1", "area_percent_of_strongest": null, "kinetic_energy_and_motion": "O 96%; stretches Ta–O"}, {"frequency_cm-1": 826, "symmetry": "A1", "area_percent_of_strongest": null, "kinetic_energy_and_motion": "O 99%; stretches Ta–O"}, {"frequency_cm-1": 855, "symmetry": "A1", "area_percent_of_strongest": null, "kinetic_energy_and_motion": "O 99%; stretches Ta–O"}], "optical_modes_by_where_symmetry_allows_them": {"Raman and infrared": "14A1 + 18E", "neither Raman nor infrared": "4A2"}, "mean_electronic_permittivity": 4.71}, "ground_state": {"method": "r²SCAN", "program": "dft", "energy_above_hull_meV_per_atom": 42, "magnetic_order": "none"}, "notes_on_the_results": {"notes": ["By the unsettled areas, the line of largest area above 50 cm⁻¹, at 775 cm⁻¹ and of symmetry A1, has an efficiency of 290 × 10⁻⁹ per cm and steradian, and 35% of the area of all the transverse lines above 50 cm⁻¹. Together, they have 830 × 10⁻⁹ per cm and steradian.", "No strongest line or area counts as a value, since the structure is unstable as calculated.", "In the vibration at 775 cm⁻¹, with the largest move of an atom taken as 0.1 Å, the first-order changes of length include −0.10 to +0.11 Å for Ta–O (1.87 to 2.18 Å long, and changing most at 2.18), +0.09 Å for La–O (2.44 Å long) and 0.00 to +0.07 Å for Ba–O (2.70 to 3.01 Å long, and changing most at 2.73).", "For the three strongest lines by the unsettled areas, the sites with at least 15% of the kinetic energy are: O4 (36%), O1 (28%) and O3 (20%) in the A1 line at 775 cm⁻¹; O3 (55%) and O4 (22%) in the E line at 305 cm⁻¹; O1 (49%) and O2 (33%) in the E line at 301 cm⁻¹. An element's sites are numbered in the structure's order.", "An imaginary frequency means that in r²SCAN the crystal would distort along that vibration. Moving the atoms along the vibration at 165i cm⁻¹ would lower the space group to R3.", "An imaginary mode, A2 at 165i cm⁻¹, isn't Raman-active, and so isn't among the lines."]}, "run_times": {"this_property": ["r²SCAN DFPT Γ-point phonons, permittivity and Born charges with their ground state (19 atoms, 32 k-points, further k-points of its own for the field's response): 75 s on 4 vCPUs (AMD EPYC 9R45).", "r²SCAN DFPT Raman tensors and χ⁽²⁾ with their ground state (19 atoms, 3×3×3 k-mesh, 5×5×5 k-mesh for the density and further k-points of its own for the field's response): 2.0 min on 16 vCPUs (Intel Xeon).", "Together these used 38 vCPU-minutes."]}}